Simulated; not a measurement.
{"formula": "SrRu3O9", "space_group": "P2_1/m", "property": "Mössbauer parameters", "of": {"nucleus": "99Ru"}, "method": {"name": "r²SCAN", "program": "dft", "known_error": "In our tests its isomer shifts missed 11 measured ones by 0.06 mm/s on average, of a range of 1.9."}, "notes": ["The parameters are for atoms at rest. Velocities are for the γ ray of 89.4 keV. The coupling is eQVzz, for the excited level's tabulated quadrupole moment Q of +231 mb (Stone, IAEA, INDC(NDS)-0833, 2021). A site's number counts its element's sites in the structure's order.", "The hyperfine field rests on the calculated magnetic order, leaves out its orbital and dipolar parts, which can be as large, and isn't given as a value. In our tests on two oxides, with parallel spins, it was 0.9 and 2.9 times the measured one.", "The isomer shift is against Ru metal, from the density at the nucleus by a straight line that is fitted to the measured shifts of 11 sites. Four of those are complex ions, which we calculated in salts of our own choice. We haven't compared this nucleus's calculated couplings with measured ones.", "The gradients are those of the magnetic state, whose order, uneven filling of the orbitals or slight distortion can give a site a gradient or an asymmetry that the structure's symmetry forbids.", "The gradient at Ru depends on how its open d shell is filled, which spin–orbit coupling, left out here, can change. In our tests on four salts of Fe with nearly degenerate d orbitals, the splittings were mostly 1.6 to 3 times too large.", "Where the asymmetry is near 1, the signs and Vzz's axis say little.", "The remaining notes are on the crystal's structure and ground state.", "A non-collinear magnetic order, of which none was calculated, may be lower.", "Without a U, r²SCAN can turn an insulating oxide or halide with moments into a metal.", "r²SCAN can give a metal moments that are too large, or that the real one lacks, and can choose the wrong order."], "caution": "The crystal's structure or ground state is in some doubt; see the notes after the results.", "structure": {"cell": {"a": 5.444, "b": 7.406, "c": 7.882, "beta": 94}, "sites": [["Sr", "2e", 0.0367, 0.25, 0.4384], ["Ru", "2a", 0, 0, 0], ["Ru", "4f", 0.4672, 0.0019, 0.6951], ["O", "2e", 0.0685, 0.25, 0.99], ["O", "2e", 0.3815, 0.25, 0.6828], ["O", "2e", 0.4478, 0.25, 0.301], ["O", "4f", 0.1646, 0.5472, 0.7913], ["O", "4f", 0.2829, 0.5361, 0.4736], ["O", "4f", 0.3012, 0.5372, 0.1244]], "relaxed_in": "r²SCAN", "starting_structure": "a calculated one from the Alexandria database"}, "values": {"sites": {"Ru1": {"isomer_shift_mm_per_s": 0.12, "quadrupole_coupling_mm_per_s": 0.28, "Vzz_1e21_V_per_m2": 3.66, "asymmetry": 0.92, "Vzz_axis": "at 72° to its shortest bond (to O)", "contact_hyperfine_field_T": null}, "Ru2": {"isomer_shift_mm_per_s": 0.11, "quadrupole_coupling_mm_per_s": -0.15, "Vzz_1e21_V_per_m2": -1.99, "asymmetry": 0.61, "Vzz_axis": "at 44° to its shortest bond (to O)", "contact_hyperfine_field_T": null}}, "mean_isomer_shift_mm_per_s": 0.11}, "ground_state": {"method": "r²SCAN", "program": "dft", "energy_above_hull_meV_per_atom": 53, "magnetic_order": "antiferromagnetic"}, "notes_on_the_results": {"notes": ["At Ru1 the calculation gives a contact hyperfine field of size 28.6 T.", "At Ru2 the calculation gives a contact hyperfine field of size 37.9 T.", "By Löwdin's projections, Ru1's d orbitals hold 5.99 electrons, and dxy + dx²−y² − (dxz + dyz)/2 − dz² is +0.08, with z along the axis of Vzz; Ru2's d orbitals hold 5.98 electrons, and dxy + dx²−y² − (dxz + dyz)/2 − dz² is 0.00, with z along the axis of Vzz. These counts move charge from anions to cations, so they compare only between sites with like neighbours, and to about 0.03 electron. A positive imbalance makes Vzz more positive, but uneven p orbitals, which aren't counted, often outweigh it.", "The remaining notes are on the crystal's structure and ground state.", "The ground state leaves out spin–orbit coupling, which is strong on Ru, and can change or remove the moments, and with them the order and any gap."]}, "run_times": {"this_property": ["r²SCAN single point with electric field gradients, 2 runs (52 atoms, spin-polarised): 98 s (80 k-points) and 2.1 min (180 k-points) on 16 vCPUs.", "r²SCAN single point (52 atoms, 160 k-points, spin-polarised): 2.8 min on 16 vCPUs (AMD EPYC).", "Together these used 1.7 vCPU-hours."]}}